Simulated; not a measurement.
{"step": "Si3H8* + Br* → SiH3SiH2SiH2* + HBr*", "covered_by": "Br*, 8 in the cell, or 6.5 a nm²", "face": "tetragonal MoSi₂(112)", "about": "Part of a network of reactions for the thermal atomic layer deposition of MoSi2 on itself. The slab was cut from the crystal at rev-vdW-DF2's lattice (a = 3.215, c = 7.867 Å), and is 8.3 Å thick, with its lowest 57% of atoms held and Si outermost. In rev-vdW-DF2 it had the lowest surface energy of 19 endings of 9 low-index faces that aren't polar, each in its smallest cell, at chemical potentials midway between those of the film's equilibria with its two neighbouring solids. In rev-vdW-DF2's tests of this slab with Cl, CO and an adatom, a finer k-mesh than the energies' moved an energy of adsorption by up to 0.02 eV (1.8%), a wider cell (where the site was the same) by 0.03 eV (2.3%), and more held layers by 0.09 eV (7.4%), where the percentages are of those energies' mean size. Its outer atoms shift off their symmetric places, in patterns that lie within 0.02 eV a cell of one another. The film is taken to be this form of the crystal, though it may grow in another, or be amorphous.", "method": "Plane-wave PAW DFT in our DFT code. rev-vdW-DF2 made the structures and vibrations, from starts that learned potentials proposed, and r²SCAN+rVV10, optB88-vdW and RPBE are single points on those structures. optB88-vdW is close kin to rev-vdW-DF2, so their agreement shows little. RPBE has no dispersion, so it binds large fragments too weakly, to the slab and to each other. A star marks what is adsorbed. Energies are electronic, with no zero-point energy unless they say so. PET-MAD ran with D3 dispersion. The slab is Mo24Si60, with its lowest 48 atoms held, in a cell of 1.24 nm² by 30 Å, with a dipole correction. Its k-mesh is 2×2 shifted for structures and 3×3 for energies, which are extrapolated from a Gaussian smearing of 0.2 eV. Each energy had a search for lower electronic states. rev-vdW-DF2's also tested for a magnet, and the other methods have spin only where it found one. In a bond or a structure the slab's atoms are marked (s) and the layer's (l), and z is from the slab's highest atom under the layer alone. Atoms count as bonded within 1.22 times the sum of their covalent radii plus 0.1 Å, and hollows of different stacking aren't told apart. Wavenumbers are with the slab held still, so by the reduced mass the stretch of a bond to one of its atoms is too low, by up to about half where that atom is much the lighter. The layer is held still too, so the stretch of a heavy atom's bond to one of its light atoms can be several times too low. The layer's copies are spectators, and whatever the equation names is added to them. Every structure has that same count, which stay whole on the slab but are arranged anew, and its energy is taken against the layer alone, as its own search arranged it, which needn't be the lowest way. What is added can squeeze the spectators into the rest of a small cell, which can cost more than on a wide face at this coverage. Only a metal atom that is added, bare or in a complex, may bond to spectators, and not if one of its ligands is their like. Any other bond to one counts as another species, and so as another step. Whether such a layer would form, or last at a process's temperature, isn't tested here. Each reactant and product is at its lowest found, in a cell of its own with the whole layer. But Si3H8* was sought by landing the free molecule, so a lower form may lie behind a barrier. A path may pass through such a form, and the values still count from the given one.", "the_layer_alone_in_rev-vdW-DF2": {"copies_by_their_bonds": {"Br to 1 Si": 6, "Br to 1 Mo and 1 Si": 2}, "it_rebuilds_the_face": "It moves atoms of the slab by up to about 0.9 Å."}, "search": "The learned potential PET-MAD began 18 scans and 40 guesses with the bonds half made, tried tops in 112 further arrangements of the spectators, and refined the lowest. DFT tried 2 of its lowest paths, and a lower one may exist. Moves between sites, of the spectators too, are taken to be faster than the step.", "known_errors": ["Against 15 barriers of small molecules on Ru, Rh, Ir and NiAl, derived from measurements (three are those of functionals that match molecular beams, one of them RPBE), the mean absolute error was 0.41 eV (46% of the mean size) in rev-vdW-DF2, 0.50 (55%) in r²SCAN+rVV10, 0.35 (39%) in optB88-vdW and 0.16 (18%) in RPBE. On average rev-vdW-DF2 put the 7 from the gas 0.56 eV (77%) too low, the 5 splittings on the surface 0.29 eV (31%) too low and the 3 recombinations 0.28 eV (22%) too high. In rev-vdW-DF2, 29 differences between them of over 0.2 eV (0.87 on average) were 58% off, and 86% had the right sign. So rev-vdW-DF2 missed our pass mark (0.2 eV and 25%, with differences under 50% off and 85% right in sign). RPBE met it. Trends between faces are barely tested. No measured case had a halogen, a precursor or a large ligand, or was on Mo or a silicide.", "That check is of clean faces. Among spectators only two values were checked, water's binding among O on Ru and CO's barrier to burning among O on Rh (with 0.44 of a layer, against the measured 0.5), and the mean absolute error was 0.18 eV (20% of the mean size) in rev-vdW-DF2, 0.33 (37%) in r²SCAN+rVV10, 0.18 (21%) in optB88-vdW and 0.27 (30%) in RPBE. These are too few for a pass.", "A lower arrangement may exist. A fragment that is no step's reactant has seldom had such a start.", "Of 161 random states and tops on covered faces, a search twice as long from another seed found one lower by over 0.1 eV for 29 (18%), by 1.12 eV at most, and only a higher one for 25. It found one for 1 of the 2 that had none.", "In 14 random cases with no spin in the narrower cells, VASP's r²SCAN+rVV10 gave the saddles' heights over their two ends within 0.008 eV of this program's on average (1.0% of their mean size), and 0.04 eV at worst."], "outcome": "The top is a saddle that was converged on DFT's forces, with a negative curvature along its mode. DFT relaxations from its two sides gave the structures before and after it. Those could stop at 0.05 eV/Å, so either may be a shelf and no true minimum.", "top_above_the_reactants_eV": {"covered": {"rev-vdW-DF2": 2.3, "r²SCAN+rVV10": 2.32, "optB88-vdW": 2.56, "RPBE": 3.01, "range": "0.71 eV, 28% of their mean size (0.26 eV without RPBE)"}, "clean": {"rev-vdW-DF2": 1.25, "r²SCAN+rVV10": 1.3, "optB88-vdW": 1.36, "RPBE": 1.54}}, "top_above_the_products_eV": {"covered": {"rev-vdW-DF2": 1.37, "r²SCAN+rVV10": 1.34, "optB88-vdW": 1.5, "RPBE": 1.95, "range": "0.61 eV, 40% of their mean size (0.16 eV without RPBE)"}, "clean": {"rev-vdW-DF2": 0.62, "r²SCAN+rVV10": 0.64, "optB88-vdW": 0.67, "RPBE": 0.88}}, "reaction_energy_eV": {"covered": {"rev-vdW-DF2": 0.93, "r²SCAN+rVV10": 0.98, "optB88-vdW": 1.05, "RPBE": 1.06, "range": "0.13 eV, 13% of their mean size (0.12 eV without RPBE)", "signs": "agree"}, "clean": {"rev-vdW-DF2": 0.63, "r²SCAN+rVV10": 0.65, "optB88-vdW": 0.68, "RPBE": 0.66}}, "rise_of_the_top_from_the_clean_face_eV": {"rev-vdW-DF2": 1.7, "r²SCAN+rVV10": 1.66, "optB88-vdW": 1.74, "RPBE": 2.54, "range": "0.88 eV, 46% of their mean size (0.08 eV without RPBE)", "signs": "agree"}, "rates": {"about": "By transition-state theory, at kT/h over the highest in free energy of the top and the two sides, with no tunnelling, diffusion or count of equivalent paths. Where two fragments meet, a constant is per site, and is to be multiplied by both coverages. The adsorbate's atoms vibrate harmonically on a rigid slab, with imaginary modes and those under 50 cm⁻¹ raised to that, which understates the entropy of what is loosely bound. They leave out the layer's own vibrations and the entropy of its arrangements.", "°C": [200, 300, 400], "forward": {"rev-vdW-DF2_zero_point_change_to_the_top_eV": -0.1, "rev-vdW-DF2_prefactor_over_the_top_at_300_°C_per_s": "4.7e+11", "log10_rate_constant_per_s": {"rev-vdW-DF2": [-11.8, -7.7, -4.8], "r²SCAN+rVV10": [-12.0, -7.9, -4.9], "optB88-vdW": [-14.6, -10.0, -6.7], "RPBE": [-19.4, -13.9, -10.1], "range": [7.6, 6.2, 5.3], "range_without_RPBE": [2.8, 2.3, 1.9]}}, "backward": {"rev-vdW-DF2_zero_point_change_to_the_top_eV": -0.06, "rev-vdW-DF2_prefactor_over_the_top_at_300_°C_per_s": "2.4e+11", "log10_rate_constant_per_s": {"rev-vdW-DF2": [-2.5, -0.1, 1.6], "r²SCAN+rVV10": [-2.2, 0.2, 1.8], "optB88-vdW": [-3.9, -1.3, 0.6], "RPBE": [-8.7, -5.2, -2.7], "range": [6.5, 5.4, 4.5], "range_without_RPBE": [1.7, 1.5, 1.2]}}}, "in_rev-vdW-DF2": {"apart": {"Si3H8*": "it lies clear of the slab", "Br*": "Br to 1 Mo and 1 Si", "HBr*": "it lies clear of the slab", "SiH3SiH2SiH2*": "Si to 1 Si"}, "along_the_path": {"before": {"eV_against_the_top_on_the_structures_mesh": -0.99, "parting_Si1–H2_Å": 1.5, "forming_H2–Br12_Å": 3.43, "bonded": "Br to 1 Si"}, "top": {"eV_against_the_top_on_the_structures_mesh": 0.0, "parting_Si1–H2_Å": 1.84, "forming_H2–Br12_Å": 1.67, "bonded": "Si to 1 Si; Br to 1 Si"}, "after": {"eV_against_the_top_on_the_structures_mesh": -0.95, "parting_Si1–H2_Å": 5.94, "forming_H2–Br12_Å": 1.45, "bonded": "Si to 1 Si"}}, "at_the_top": {"bonds_to_the_slab_Å": {"Si1–Si(s)": [2.53], "Br12–Si(s)": [2.59]}, "own_bonds_Å": {"Si1–H2": 1.84, "Si1–H3": 1.49, "Si1–H4": 1.49, "Si1–Si5": 2.36, "Si5–H6": 1.49, "Si5–H7": 1.49, "Si5–Si8": 2.35, "Si8–H9": 1.49, "Si8–H10": 1.49, "Si8–H11": 1.49, "H2–Br12": 1.67}, "bader_charge_e": -0.11, "bader_charges_e": {"Si1": 1.32, "Si5": 1.32, "Si8": 1.95, "Br12": -0.28}, "work_function_eV": {"the_layer_alone": 5.46, "with_it": 4.88}, "wavenumbers_cm-1": "247i 43 56 69 76 88 96 105 115 148 225 303 362 391 412 441 466 489 519 642 648 699 725 834 840 851 883 915 918 2136 2142 2146 2157 2158 2165 2173", "to_the_nearest_spectators_Å": ["H3–Br(l) 2.68", "H7–Br(l) 3.12", "Br12–Br(l) 3.33"], "structure_Å": "Si1 0.00 0.00 2.47; H2 1.68 0.44 1.85; H3 -1.21 -0.80 2.14; H4 -0.33 1.27 3.18; Si5 0.87 -1.41 4.16; H6 2.23 -1.06 4.66; H7 0.82 -2.84 3.73; Si8 -0.75 -1.04 5.82; H9 -0.67 0.38 6.29; H10 -2.12 -1.27 5.25; H11 -0.55 -1.95 6.98; Br12 3.19 1.02 2.24; Si(s) 0.21 0.45 -0.01; Si(s) 3.68 1.14 -0.30; Br(l) -3.21 -2.58 2.25; Br(l) 0.71 -4.67 1.20; Br(l) 6.42 0.22 2.22"}}, "notes_on_the_results": {"doubts": ["Si3H8*, with the layer, moves an atom of the slab by about 0.91 Å, so it doesn't simply lie on the face as that was cut.", "Br*, with the layer, moves an atom of the slab by about 1.49 Å, so it doesn't simply lie on the face as that was cut.", "HBr*, with the layer, moves an atom of the slab by about 0.9 Å, so it doesn't simply lie on the face as that was cut.", "SiH3SiH2SiH2*, with the layer, moves an atom of the slab by about 1.08 Å, so it doesn't simply lie on the face as that was cut.", "The top, with the layer, moves an atom of the slab by about 0.83 Å, so it doesn't simply lie on the face as that was cut."]}, "run_times": ["a search for a fragment's layers with the learned potential PET-MAD (102 atoms): 2,178 s on 16 vCPUs (AMD EPYC).", "anneals by molecular dynamics, and relaxations with a learned potential, and not DFT (92 atoms): 84 s on one shared H100.", "relaxations with a learned potential, and not DFT (92 atoms): 2 s on one shared H100.", "rev-vdW-DF2 relaxation of a slab in our DFT code, 5 runs (92 atoms): 58 to 260 s each on 16 vCPUs (AMD EPYC, Intel Xeon).", "rev-vdW-DF2 single point on a slab in our DFT code, with a search for lower electronic states, 4 runs (92 to 104 atoms): 26 to 732 s each on 16 vCPUs (AMD EPYC, Intel Xeon).", "a search for a fragment's poses with the learned potential PET-MAD (95 atoms): 628 s on 16 vCPUs (AMD EPYC).", "a search for a step's saddles with the learned potential PET-MAD, 2 runs (96 to 104 atoms): 1,408 to 2,065 s each on 16 vCPUs (AMD EPYC, Intel Xeon).", "a search for a fragment's poses among spectators with the learned potential PET-MAD (103 atoms): 788 s on 16 vCPUs (AMD EPYC).", "rev-vdW-DF2 search for a saddle and its ends in our DFT code, with the learned potential PET-MAD choosing the steps (104 atoms): 1,587 s on 16 vCPUs (AMD EPYC).", "r²SCAN+rVV10 single point on a slab in our DFT code, with a search for lower electronic states, 2 runs (92 to 104 atoms): 183 to 219 s each on 16 vCPUs (AMD EPYC, Intel Xeon).", "optB88-vdW single point on a slab in our DFT code, with a search for lower electronic states, 2 runs (92 to 104 atoms): 57 to 64 s each on 16 vCPUs (AMD EPYC, Intel Xeon).", "RPBE single point on a slab in our DFT code, with a search for lower electronic states, 2 runs (92 to 104 atoms): 43 to 45 s each on 16 vCPUs (AMD EPYC).", "rev-vdW-DF2 force constants of an adsorbate by finite differences in our DFT code, 2 runs (104 atoms): 471 to 836 s each on 16 vCPUs (AMD EPYC, Intel Xeon)."]}